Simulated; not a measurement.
{"formula": "Pb2SnO4", "space_group": "P4_2/mbc", "property": "Bader charges", "method": {"name": "r²SCAN, with Bader's analysis of the density", "program": "our DFT code", "known_error": "In our tests on over 100 crystals, our DFT code's and VASP's mean charges of an element differed by 0.01 e in the median, and by about 0.3 e at most, in perchlorates, where our DFT code's match a calculation with all the electrons."}, "notes": ["A Bader charge is not an oxidation state: in a salt it's usually smaller, and in an alloy it also counts how the atoms share the space.", "Our own script averages the atoms' charges, and gives any maximum of the density on a bond between two like atoms of a non-metal or metalloid to those atoms.", "The values leave out spin–orbit coupling.", "The remaining notes are on the crystal's structure and ground state.", "The gap in r²SCAN is typically 20 to 30% too narrow, by our tests.", "With spin–orbit coupling a gap in r²SCAN is usually too narrow, so it needn't be nearer the real one than the gap without."], "caution": "The crystal's structure or ground state is in some doubt; see the notes after the results.", "structure": {"cell": {"a": 8.807, "c": 6.347}, "sites": [["Pb", "8h", 0.1431, 0.1617, 0], ["Sn", "4d", 0, 0.5, 0.25], ["O", "8g", 0.335, 0.835, 0.25], ["O", "8h", 0.0962, 0.6231, 0]], "relaxed_in": "r²SCAN", "starting_structure": "a calculated one from the Materials Project"}, "values": {"mean_charges_e": {"Pb": 1.3, "Sn": 2.53, "O": -1.28}, "mean_basin_volumes_Å3": {"Pb": 26.9, "Sn": 10.2, "O": 14.8}}, "ground_state": {"method": "r²SCAN", "program": "our DFT code", "energy_above_hull_meV_per_atom": 0, "magnetic_order": "none"}, "notes_on_the_results": {"notes": ["The remaining notes are on the crystal's structure and ground state.", "The ground state's band edges weren't searched for again with spin–orbit coupling, so its gap with that may be too wide."]}, "run_times": {"this_property": ["Our DFT code, r²SCAN single point with Bader charges (28 atoms, 72 k-points): 32 s on 4 vCPUs (AMD EPYC)."]}}